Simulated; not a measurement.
{"formula": "Ba2Pd6BAs", "space_group": "R-3m", "property": "relaxed structure and formation energy", "method": {"name": "r²SCAN", "program": "dft", "known_error": "On alloys and other crystals with few anions or none in our tests, it missed measured formation enthalpies by 0.05 eV per atom and volumes by 1.5% on average. Its competing phases and elements may have used any of our builds. Put on one zero, their energies agreed within 0.13 meV per atom in nine of ten, but about one magnetic run in fifty ended in another state."}, "notes": ["A learned potential took the relaxation's first steps, and DFT finished it. No distortion of lower symmetry was looked for, except any that an order of spins or orbitals brings, so the crystal may be unstable against one.", "The hull is built from a list of measured and predicted phases of these elements, in the same method. Most of those were relaxed by a learned potential and then loosely by DFT, which in a few left the potential's cell as it was.", "In our tests the cohesive energies of 22 transition metals missed by 0.4 eV per atom on average, and a compound carries its elements' errors in proportion.", "The states at the Fermi level are averaged over about 0.1 eV.", "Our list of phases has no other structure of this formula, so none was compared."], "structure": {"cell": {"a": 6.04, "c": 18.562}, "sites": [["Ba", "6c", 0, 0, 0.2205], ["Pd", "18h", 0.1572, 0.8428, 0.6096], ["B", "3a", 0, 0, 0], ["As", "3b", 0, 0, 0.5]], "relaxed_in": "r²SCAN", "before_relaxation": {"source": "a calculated one from the Alexandria database", "space_group": "R-3m", "cell": {"a": 6.102, "c": 18.694}, "sites": [["Ba", "6c", 0, 0, 0.2203], ["Pd", "18h", 0.1577, 0.8423, 0.6092], ["B", "3a", 0, 0, 0], ["As", "3b", 0, 0, 0.5]]}}, "values": {"formation_energy_eV_per_atom": -0.617, "energy_above_hull_meV_per_atom": 50, "cohesive_energy_eV_per_atom": 4.39, "band_gap_eV": 0.0, "states_at_fermi_level_per_eV_per_atom": 0.46, "unenhanced_sommerfeld_coefficient_mJ_per_K2_per_mol_of_atoms": 1.09, "density_g_per_cm3": 8.49, "volume_Å3_per_atom": 19.55, "magnetic_order": "none", "dimensions_of_bonding": 3, "is_polar": false, "nearest_neighbours_Å": {"Pd–B": 2.12, "Pd–As": 2.62, "Ba–Pd": 3.19}, "neighbours": {"Ba": "12 Pd (6 at 3.19, 3 at 3.55 and 3 at 3.56 Å), 3 As at 3.63 Å and 3 Ba at 4.02 Å", "Pd": "1 B at 2.12 Å, 1 As at 2.62 Å, 4 Pd (2 at 2.81 and 2 at 2.85 Å) and 4 Ba (2 at 3.19, 1 at 3.55 and 1 at 3.56 Å) [2 more Pd at 3.19 Å]", "B": "6 Pd at 2.12 Å [BPd₆ octahedron, angles 83 to 97°]", "As": "6 Pd at 2.62 Å and 6 Ba at 3.63 Å [AsPd₆Ba₆ icosahedron]"}, "lowest_mixture_of_other_formulas": [{"formula": "BaPd4B", "space_group": "Pnma", "share_of_atoms": 0.6, "formation_energy_eV_per_atom": -0.524, "structure_is_from": "the Materials Project"}, {"formula": "BaPd3As", "space_group": "I4_1md", "share_of_atoms": 0.25, "formation_energy_eV_per_atom": -0.769, "structure_is_by_analogy": true}, {"formula": "BaPdAs", "space_group": "P-6m2", "share_of_atoms": 0.15, "formation_energy_eV_per_atom": -1.069, "structure_is_from": "the Materials Project"}], "energy_above_that_mixture_meV_per_atom": 50}, "notes_on_the_results": {"notes": ["Through its 3 As, Ba shares edges with 3 Ba, and corners with 9 Ba (Ba–As–Ba 113 to 180°). That count leaves out Pd and B.", "The formation energy is relative to bcc Ba, fcc Pd (ferromagnetic in r²SCAN, unlike the real metal; the moments lower that metal by about 10 meV per Pd atom), α-rhombohedral B and black As (not its usual form).", "No lower state came from starting with parallel spins."]}, "run_times": {"relaxation_and_ground_state": ["The learned potential PET-MAD, first guess at the structure, which DFT may not use (10 atoms): 17 s on 4 vCPUs (AMD EPYC).", "r²SCAN single point, 5 runs (10 atoms): from 14 s (196 k-points, light settings) to 26 s (448 k-points) on 4 vCPUs (AMD EPYC), summing to 95 s.", "r²SCAN relaxation (10 atoms, 200 k-points, 6 steps): 10 s on 16 vCPUs (AMD EPYC).", "r²SCAN single point with band energies (10 atoms, 245 k-points, bands at 162 k-points): 16 s on 16 vCPUs (AMD EPYC).", "Together these used 14 vCPU-minutes."]}}